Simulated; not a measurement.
{"formula": "Al5O3N3", "space_group": "Pmm2", "property": "electronic permittivity and Born charges", "method": {"name": "HSE06 perturbation theory, with the ions held, on the structure from r²SCAN", "program": "dft", "known_error": "In our tests of HSE06 on 19 crystals without moments, the electronic permittivity was typically 2% from the measured one, and at worst 35% too low."}, "notes": ["The indices and the reflectance, at normal incidence, hold well below the gap and above the vibrations, and the polarisability is by Clausius and Mossotti's relation. A single permittivity is a mean over directions, and the single index and the reflectance follow from the mean electronic permittivity. The principal indices are listed lowest first, and the birefringence is their spread.", "Tensors have x along a and y in the plane of a and b, and a Born tensor is that of the atom at its site's listed position, with a row for each direction of the field. An element's sites are numbered in the structure's order.", "The structure's stability wasn't tested in HSE06.", "The remaining notes are on the crystal's structure and ground state.", "The gap in r²SCAN is typically 20 to 30% too narrow, by our tests."], "values": {"electronic_permittivity": 3.29, "refractive_index": 1.81, "principal_refractive_indices": [1.78, 1.822, 1.84], "birefringence": 0.06, "reflectance_below_the_gap": 0.084, "electronic_polarisability_Å3_per_formula_unit": 12.8, "electronic_permittivity_tensor": [[3.39, 0, 0], [0, 3.17, 0], [0, 0, 3.32]], "born_charges_e": [{"site": "Al1", "mean": 2.36, "tensor": [[2.55, 0, 0], [0, 1.99, 0], [0, 0, 2.54]]}, {"site": "Al2", "mean": 2.72, "tensor": [[2.73, 0, 0], [0, 3.17, -0.14], [0, 0.19, 2.26]]}, {"site": "Al3", "mean": 2.44, "tensor": [[2.57, 0, 0], [0, 2.02, 0.01], [0, 0.08, 2.73]]}, {"site": "O1", "mean": -1.87, "tensor": [[-1.41, 0, 0], [0, -2.95, 0], [0, 0, -1.24]]}, {"site": "O2", "mean": -1.95, "tensor": [[-2.12, 0, 0], [0, -1.77, 0.44], [0, 0.34, -1.96]]}, {"site": "N1", "mean": -2.34, "tensor": [[-2.58, 0, 0], [0, -1.87, 0], [0, 0, -2.56]]}, {"site": "N2", "mean": -2.29, "tensor": [[-2.46, 0, 0], [0, -2.01, -0.06], [0, -0.1, -2.39]]}]}, "structure": {"cell": {"a": 3.059, "b": 9.286, "c": 4.369}, "sites": [["Al", "1a", 0, 0, 0], ["Al", "2g", 0, 0.3354, 0.0098], ["Al", "2h", 0.5, 0.1653, 0.5042], ["O", "1b", 0, 0.5, 0.8452], ["O", "2h", 0.5, 0.3075, 0.2291], ["N", "1c", 0.5, 0, 0.2529], ["N", "2g", 0, 0.1696, 0.7497]], "relaxed_in": "r²SCAN", "starting_structure": "a calculated one from the Alexandria database"}, "ground_state": {"method": "r²SCAN", "program": "dft", "energy_above_hull_meV_per_atom": 117, "magnetic_order": "none"}, "run_times": {"this_property": ["HSE06 single point (11 atoms, 24 k-points): 9 s on 16 vCPUs (AMD EPYC).", "HSE06 DFPT permittivity and Born charges with their ground state (11 atoms, 24 k-points, further k-points of its own for the field's response): 34 s on 16 vCPUs (AMD EPYC).", "Together these used 11 vCPU-minutes."]}}